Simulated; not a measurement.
{"formula": "BaSr2BiN", "space_group": "P4/mmm", "property": "optical response and colour of a metal", "method": {"name": "r²SCAN+rVV10", "program": "dft", "known_error": "In our tests on 21 metals, its reflectance near 633 nm missed the measured one by 4 percentage points in the median, but by 19 to 28 in copper, TiN and AuAl₂, and in an earlier test by 38 in VN."}, "notes": ["The spectrum is that of independent particles, without local fields or spin–orbit coupling. The free electrons' damping isn't calculated, but taken as 0.1 eV. The transitions between bands are smeared by 0.1 eV, and their lifetimes, which would smooth peaks and dips, are left out.", "A reflectance is a flat surface's at normal incidence, and the colour is that of its mirror reflection in daylight. They and ε are means over polarisations. The film is free-standing and has that mean ε, and the sunlight is AM1.5G. The sphere is far smaller than the wavelength, and a value for a range is a mean over photon energy."], "caution": "Some of these results are doubtful; see the notes after them.", "structure": {"cell": {"a": 5.247, "c": 5.453}, "sites": [["Ba", "1a", 0, 0, 0], ["Sr", "2e", 0, 0.5, 0.5], ["Bi", "1c", 0.5, 0.5, 0], ["N", "1b", 0, 0, 0.5]], "relaxed_in": "r²SCAN+rVV10", "starting_structure": "a calculated one from the Alexandria database"}, "values": {"unscreened_plasma_energy_of_free_electrons_eV": null, "polarisation_of_plasmon_and_onset": "none, as they are those of the mean ε", "lowest_plasmon_eV": null, "interband_onset_eV": null, "reflectance_percent": {"450 nm": 33, "550 nm": 33, "633 nm": 32, "650 nm": 32}, "permittivity_at_633_nm": {"ε1": 10, "ε2": 6.0}, "interband_ε2": {"0.5 eV": 0.98, "0.75 eV": 1.0, "1 eV": 1.1, "1.25 eV": 2.4, "1.5 eV": 4.0, "2 eV": 6.1, "3 eV": 8.4, "5 eV": 5.0}, "colour_CIELAB": {"L*": 64, "a*": 0, "b*": -1, "C*": 1}, "sunlight_absorbed_by_an_opaque_piece_percent": 68, "daylight_through_a_10_nm_film_percent": 47, "width_of_hyperbolic_range_eV": 0.0, "absorption_of_a_small_sphere_in_water_um2_per_um3": {"400 to 700 nm": 9.0, "700 to 1350 nm": 1.9}, "mean_interband_ε2_from_800_to_2500_nm": 1.8}, "ground_state": {"method": "r²SCAN+rVV10", "program": "dft", "energy_above_hull_meV_per_atom": 45, "magnetic_order": "none"}, "notes_on_the_results": {"notes": ["In this method it is a semimetal, whose few free carriers depend on how the Fermi level is smeared. Their plasma energy comes out about 0.2 eV, which is too rough to count as a value, and the plasmon gets none either.", "Up to 8 eV, the mean ε₂ of the transitions between bands has local peaks of 13 at 3.9 eV and 4.7 at 6.1 eV. It is already over 1 at 0.3 eV, the lowest energy that is looked at, so no onset is given. But it falls under 1 higher up. Counting only energies below 5 eV, it stays there longest from 0.31 eV, and that stretch ends at 0.51 eV.", "At 633 nm, depending on the polarisation, it reflects 31% across c and 35% along c, a contrast of 4 points.", "The absorption of a small sphere of it in water has no strong, clear peak between 0.5 and 5 eV, but rises to 96 μm² per μm³ by 5 eV. The sphere's plasmon needs ε₁ near −3.5 and a small ε₂.", "From 5.94 eV to 6.28 eV, ε₁ is negative for one polarisation and positive for another, and that is the widest of several such stretches. But to count as hyperbolic it has to be larger in size than ε₂ in both, and no such range is 0.05 eV wide. Within that stretch it comes nearest at 6.18 eV, where ε is −1.2 + 4.3i across c and 1.8 + 5.6i along c.", "The remaining notes are on the crystal's structure and ground state.", "The ground state's bands, in r²SCAN+rVV10, touch or overlap only slightly, and that functional can close a real gap."]}, "run_times": {"this_property": ["r²SCAN+rVV10 single point with independent-particle optics (5 atoms, 392 k-points, 196-point k-mesh for the optics, 82 bands, k·p interpolation between the k-points): 29 s on 4 vCPUs (AMD EPYC)."]}}